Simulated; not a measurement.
{"formula": "NaSr3CoO6", "space_group": "R-3c", "property": "band gap", "method": {"name": "HSE06, without phonons or spin–orbit coupling", "program": "dft", "known_error": "In our tests on 44 magnetic insulators of 3d metals, HSE06 missed the measured gap, mostly an edge of absorption, by 0.7 eV on average, and was usually too wide."}, "notes": ["Coordinates of k are in the reciprocal axes of the conventional cell.", "The remaining notes are on the crystal's structure and ground state.", "r²SCAN+U can choose the wrong magnetic order, or give one to a crystal that really has none."], "values": {"band_gap_eV": 2.15, "gap_type": "direct", "valence_top_at": "Γ", "conduction_bottom_at": "Γ", "least_direct_gap_eV": 2.15, "sizes_of_the_largest_moments_within_atomic_spheres_μB": {"Co": 1.9}}, "structure": {"cell": {"a": 9.465, "c": 11.395}, "sites": [["Na", "6a", 0, 0, 0.25], ["Sr", "18e", 0.3608, 0, 0.25], ["Co", "6b", 0, 0, 0], ["O", "36f", 0.0207, 0.1727, 0.4037]], "relaxed_in": "r²SCAN+U (U = 2.3 eV on Co)", "starting_structure": "a guess, made by putting other elements into another crystal's structure, and relaxing or resizing it with learned potentials"}, "ground_state": {"method": "r²SCAN+U", "program": "dft", "energy_above_hull_meV_per_atom": 13, "band_gap_eV": 0.96, "magnetic_order": "antiferromagnetic"}, "notes_on_the_results": {"notes": ["The valence bands are as high at a point near k = (0.11, 0.11, 0), to within 0.01 eV."]}, "run_times": {"this_property": ["HSE06 single point (22 atoms, 32 k-points, spin-polarised): 25 s on 16 vCPUs (AMD EPYC).", "HSE06 single point with band energies (22 atoms, 32 k-points, bands at 1 k-point, spin-polarised): 66 s on 16 vCPUs (Intel Xeon).", "Together these used 24 vCPU-minutes."]}}